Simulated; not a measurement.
{"formula": "CsAuBr3", "space_group": "I4/mmm", "property": "an insulator's band gap by Slater's half-occupation idea, a semilocal stand-in for GW", "method": {"name": "the DFT-1/2 method, starting from the crystal as relaxed in r²SCAN+rVV10", "program": "VASP 6.6.1; Quantum ESPRESSO 7.5 for the free atoms' tabulated potentials", "run_in": "PBEsol-1/2", "in_general": "Ferreira, Marques and Teles's method (2008) adds to PBEsol the change in an atom's potential on losing half an electron, cut off to give the widest gap. It is self-consistent, without spin–orbit coupling. Against Tran and Blaha's measured gaps (2017), ours average 0.3 eV too wide for 32 semiconductors (at worst 1.0), and too narrow for five wide-gap oxides (0.5), seven wide-gap halides (1.0), and copper(I) oxide and halides (0.9). Quantum ESPRESSO's atomic code gives that change in the potential, and VASP the levels. Our own scripts trim the change, add it to the PAW data, choose the shells and radii, and find the band edges.", "caveats": ["Its base functional and its rule for d shells were kept here partly because the alternatives overshot measured gaps further, and this crystal may have been among those compared."]}, "caution": "Some of these results are doubtful; see the notes after them.", "structure": {"cell": {"a": 7.677, "c": 11.26}, "sites": [["Cs", "4d", 0, 0.5, 0.25], ["Au", "2a", 0, 0, 0], ["Au", "2b", 0, 0, 0.5], ["Br", "4e", 0, 0, 0.2174], ["Br", "8h", 0.2704, 0.2704, 0]], "relaxed_in": "r²SCAN+rVV10", "starting_structure": "a calculated one from the Materials Project"}, "values": {"band_gap_in_PBEsol-1/2_in_eV": 0.74, "excess_of_the_least_direct_gap_over_the_band_gap_in_PBEsol-1/2_in_eV": 0.02}, "notes_on_the_results": {"notes": ["Band gap in PBEsol-1/2, by VASP, on the structure that r²SCAN+rVV10 gave: 0.74 eV, indirect, from Γ to a point near k = (0.49, 0, 0.02). The least direct gap is 0.76 eV, at a point near k = (0.46, 0, 0.15). Here k is in the reciprocal axes of the conventional cell.", "In plain PBEsol, the valence top's projection on the atoms' orbitals is 43% Br p and 41% Au d. Half an electron was taken from each of Br 4p and Au 5d.", "The radii were scanned on a coarser k-mesh, where plain PBEsol gives a gap of 0.32 eV. With Br 4p's potential cut off at 0.45, 0.53 and 0.62 Å, the gap is 0.73, 0.73 and 0.73 eV, against 0.73 without it, so 0.53 Å was taken. With Au 5d's potential cut off at 1.56, 1.83 and 2.14 Å, the gap is 0.59, 0.73 and 0.55 eV, against 0.33 without it, so 1.81 Å was taken, at the peak of a curve through those.", "With the correction, the projection is 87% Br p at the valence top, and 67% Br p and 26% Au d at the conduction bottom. Both edges have much Br p in them. The correction lowers all of a shell's orbitals alike, so the method is unreliable for such a gap. The correction of Au 5d is doubtful, since it ends with much of the conduction bottom and little of the top.", "Band gap in r²SCAN+rVV10 itself, by our DFT code in the ground state: 0.42 eV, indirect, from a point near k = (0.4, 0, 0) to a point near k = (0.49, 0, 0.08)."], "on_the_method": {"caveats": ["With the correction, the projection is 87% Br p at the valence top, and 67% Br p and 26% Au d at the conduction bottom. Both edges have much Br p in them. The correction lowers all of a shell's orbitals alike, so the method is unreliable for such a gap."]}}, "run_times": {"this_calculation": ["VASP, PBEsol-1/2 ground state and band-edge search, with the coarser runs that choose the correction (10 atoms, 75 k-points): 8.3 min on 16 vCPUs (AMD EPYC)."]}}